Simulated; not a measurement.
{"formula": "Sc4ZnC2Sb", "space_group": "P-6m2", "property": "a calculation that gave no result", "of": {"calculation": "magnetocrystalline anisotropy", "settings": {"functional": "r2SCAN", "self-consistent": false}}, "method": {"name": "magnetocrystalline anisotropy, for the crystal as relaxed in r²SCAN", "program": "dft"}, "notes": ["The remaining notes are on the crystal's structure and ground state.", "r²SCAN can give a metal moments that are too large, or that the real one lacks, and can choose the wrong order."], "caution": "The crystal's structure or ground state is in some doubt; see the notes after the results.", "structure": {"cell": {"a": 3.384, "c": 14.125}, "sites": [["Sc", "2g", 0, 0, 0.3312], ["Sc", "2h", "1/3", "2/3", 0.1605], ["Zn", "1a", 0, 0, 0], ["C", "2i", "2/3", "1/3", 0.2474], ["Sb", "1d", "1/3", "2/3", 0.5]], "relaxed_in": "r²SCAN", "starting_structure": "a calculated one from the Open Quantum Materials Database"}, "ground_state": {"method": "r²SCAN", "program": "dft", "energy_above_hull_meV_per_atom": 99, "magnetic_order": "ferromagnetic", "kind_of_order_is_decided_in_this_method": false}, "notes_on_the_results": {"notes": ["The anisotropy is not settled, since the spins' response to spin–orbit coupling could not be solved.", "The remaining notes are on the crystal's structure and ground state.", "The magnetic order is undecided, since the lowest states are too close to rank with confidence."]}, "run_times": {"this_calculation": ["r²SCAN single point with force-theorem magnetic anisotropy, stopped by an error (8 atoms, 363 k-points, spin-polarised): 20 s on 16 vCPUs (AMD EPYC)."]}}